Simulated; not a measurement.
{"formula": "CoTaTe5", "space_group": "Cmcm", "property": "electric field gradients and quadrupole couplings", "method": {"name": "r²SCAN+rVV10", "program": "dft", "known_error": "In our tests on 74 crystals, 83 quadrupole couplings of various elements lay typically 10% from the measured ones, and within 25% four times in five, though small ones can be far off."}, "notes": ["The gradients are for atoms at rest. Vzz is the tensor's principal value of largest size. A coupling is the size of eQVzz/h, for the isotope's tabulated quadrupole moment Q (Stone, IAEA, INDC(NDS)-0833, 2021). A site's number counts its element's sites in the structure's order.", "Spin–orbit coupling is left out, which can move the gradients at and beside Ta and Te. In our tests it moved some heavy elements' by next to nothing, and Bi's in Bi₂Se₃ by over half."], "caution": "Some of these results are doubtful; see the notes after them.", "structure": {"cell": {"a": 3.628, "b": 13.151, "c": 15.265}, "sites": [["Co", "4a", 0, 0, 0], ["Ta", "4c", 0, 0.4826, 0.25], ["Te", "4c", 0, 0.8219, 0.25], ["Te", "8f", 0, 0.0955, 0.1424], ["Te", "8f", 0, 0.3915, 0.071]], "relaxed_in": "r²SCAN+rVV10", "starting_structure": "a calculated one, made by putting other elements into a structure from the Materials Project or the Crystallography Open Database and relaxing it with the learned potential PET-OMat"}, "values": {"sites": {"Co": {"Vzz_1e21_V_per_m2": -1.79, "asymmetry": 0.43, "Vzz_axis": "at 13° to its shortest bond (to Te)", "isotope": "59Co", "quadrupole_coupling_size_MHz": 18.2, "highest_NQR_line_MHz": 3.82}, "Ta": {"Vzz_1e21_V_per_m2": 3.34, "asymmetry": 0.85, "isotope": "181Ta", "quadrupole_coupling_size_MHz": 256, "highest_NQR_line_MHz": 50.6}, "Te1": {"Vzz_1e21_V_per_m2": -19.1, "asymmetry": 0.47}, "Te2": {"Vzz_1e21_V_per_m2": -6.69, "asymmetry": 0.24}, "Te3": {"Vzz_1e21_V_per_m2": -15.8, "asymmetry": 0.24}}}, "ground_state": {"method": "r²SCAN+rVV10", "program": "dft", "energy_above_hull_meV_per_atom": 25, "magnetic_order": "none"}, "notes_on_the_results": {"notes": ["By Löwdin's projections, Co's d orbitals hold 8.02 electrons, and dxy + dx²−y² − (dxz + dyz)/2 − dz² is 0.00, with z along the axis of Vzz. These counts move charge from anions to cations, so they compare only between sites with like neighbours, and to about 0.03 electron. A positive imbalance makes Vzz more positive, but uneven p orbitals, which aren't counted, often outweigh it.", "At Ta, Te1, Te2 and Te3, a coarser mesh of k-points may change the gradient by up to a quarter, or by 0.04 × 10²¹ V/m² where it is small.", "Where the asymmetry is near 1, Vzz's sign and axis say little."]}, "run_times": {"this_property": ["r²SCAN+rVV10 single point with electric field gradients, 2 runs (14 atoms): 25 s (324 k-points) and 28 s (576 k-points) on 16 vCPUs (AMD EPYC).", "r²SCAN+rVV10 single point (14 atoms, 324 k-points): 32 s on 16 vCPUs (AMD EPYC).", "Together these used 23 vCPU-minutes."]}}